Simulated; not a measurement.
{"formula": "Tl2AgCo3F12", "space_group": "R-3m", "property": "effective masses", "method": {"name": "r²SCAN+U without spin–orbit coupling or phonons, as the bare bands' conductivity masses, averaged over each edge's carriers at 300 K", "program": "The DFT code and BoltzTraP2 26.3.1"}, "notes": ["A carrier's mass is the harmonic mean over directions.", "The distance to the next band is the least at one k-point, among the states within 0.1 eV of the edge.", "The masses are averaged over magnetic domains.", "A density-of-states mass is that of one band with both spins which would hold as many carriers.", "Spin–orbit coupling on its heavy atoms can change the masses markedly.", "The moments are held in their order, which a real crystal may have lost at 300 K. Another order, even of nearly the same energy, can halve or double a heavy mass.", "These masses can depend strongly on the U, and with the same U two codes differed by a quarter in one of our tests. Real carriers in such a crystal may hop as small polarons, which are left out.", "Coordinates of k are in the reciprocal axes of the conventional cell.", "The remaining notes are on the crystal's structure and ground state.", "In our tests on five chlorides and bromides, the gap in r²SCAN with a U was up to 1.5 eV too narrow. We have tested no fluoride, whose gap may be several eV too narrow.", "With spin–orbit coupling a gap in r²SCAN+U is usually too narrow, so it needn't be nearer the real one than the gap without.", "r²SCAN+U can choose the wrong magnetic order, or give one to a crystal that really has none."], "caution": "Some of these results are doubtful; see the notes after them.", "structure": {"cell": {"a": 7.444, "c": 16.618}, "sites": [["Tl", "6c", 0, 0, 0.3863], ["Ag", "3a", 0, 0, 0], ["Co", "9d", 0.5, 0, 0.5], ["F", "18h", 0.1279, 0.8721, 0.1561], ["F", "18h", 0.1531, 0.8469, 0.7233]], "relaxed_in": "r²SCAN+U (U = 2.3 eV on Co)", "starting_structure": "a calculated one from the Alexandria database"}, "values": {"electron_mass_mₑ": 11, "electron_masses_by_direction_mₑ": {"in the ab plane": 11, "along c": 12}, "electron_density_of_states_mass_mₑ": 7.4, "effective_density_of_conduction_states_at_300_K_per_cm3": 5.1e+20, "conduction_bottom_at": "zone-boundary point k = (0, 0.5, 1)", "distance_to_the_next_conduction_band_of_its_spin_eV": 0.03, "distance_to_the_conduction_bottom_of_the_other_spin_eV": 0.15, "hole_mass_mₑ": 15, "hole_masses_by_direction_mₑ": {"in the ab plane": 25, "along c": 8.1}, "hole_density_of_states_mass_mₑ": 11, "effective_density_of_valence_states_at_300_K_per_cm3": 8.7e+20, "valence_top_at": "zone-boundary point k = (0, 0, 1.5)", "distance_to_the_next_valence_band_of_its_spin_eV": 0.0, "distance_to_the_valence_top_of_the_other_spin_eV": 0.04}, "ground_state": {"method": "r²SCAN+U", "program": "dft", "energy_above_hull_meV_per_atom": 61, "magnetic_order": "ferrimagnetic", "kind_of_order_is_decided_in_this_method": false}, "notes_on_the_results": {"notes": ["The conduction band comes within 0.02 eV of its bottom at the zone-boundary point k = (0, 0, 1.5) too.", "HSE06 puts the valence top at zone-boundary point k = (0.5, 0, 0.5), so the holes' masses may differ from these.", "The gap of these bands, 1.16 eV, is well under HSE06's, 2.56, but HSE06 can overstate the gaps of such compounds, so either may be the nearer.", "The remaining notes are on the crystal's structure and ground state.", "The magnetic order is undecided, since the lowest states are too close to rank with confidence.", "The gap depends on the order: in r²SCAN+U and on the same k-points, another state, with opposed spins and no net moment, has a gap that is 0.11 eV wider.", "In its magnetic order, a distortion shifts atoms by up to 0.03 Å, which is averaged out in the structure that is given."], "on_the_method": {"known_error": "We have no test on magnets or on bands as narrow as its electrons' and holes', whose masses depend strongly on the functional and the U, and whose real carriers often hop as small polarons."}}, "run_times": {"this_property": ["r²SCAN+U single point with band energies, 4 runs (18 atoms, 6×6×6 k-mesh, spin-polarised): from 38 s (bands at 59 k-points) to 2.1 min (bands at 320 k-points) on 16 vCPUs (Intel Xeon), summing to 5.7 min.", "BoltzTraP2, band interpolation and Boltzmann transport (18 atoms, 10 bands, 318 irreducible k-points): 7 s on 4 vCPUs (AMD EPYC).", "Together these used 91 vCPU-minutes."]}}